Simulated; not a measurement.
{"formula": "Hf8In2C3N3", "space_group": "P-3m1", "property": "optical response and colour of a metal", "method": {"name": "r²SCAN", "program": "dft", "known_error": "In our tests on 21 metals, its reflectance near 633 nm missed the measured one by 4 percentage points in the median, but by 19 to 28 in copper, TiN and AuAl₂, and in an earlier test by 38 in VN."}, "notes": ["The spectrum is that of independent particles, without local fields or spin–orbit coupling. The free electrons' damping isn't calculated, but taken as 0.1 eV. The transitions between bands are smeared by 0.1 eV, and their lifetimes, which would smooth peaks and dips, are left out.", "A reflectance is a flat surface's at normal incidence, and the colour is that of its mirror reflection in daylight. They and ε are means over polarisations. The film is free-standing and has that mean ε, and the sunlight is AM1.5G. The sphere is far smaller than the wavelength, and a value for a range is a mean over photon energy.", "The lowest plasmon is taken as the first energy at which ε₁ rises through zero with an ε₂ under 2, or under 5 if that zero is sharp. The strongest peak of energy loss can lie far higher. Over 8 eV ε₁ often grazes zero, so the plasmon can be many eV wide, and another zero could have counted. Its energy hasn't been tested against measurement."], "structure": {"cell": {"a": 3.274, "c": 25.149}, "sites": [["Hf", "2c", 0, 0, 0.1544], ["Hf", "2c", 0, 0, 0.3499], ["Hf", "2d", "1/3", "2/3", 0.0512], ["Hf", "2d", "1/3", "2/3", 0.4474], ["In", "2d", "1/3", "2/3", 0.2532], ["C", "1a", 0, 0, 0], ["C", "2d", "1/3", "2/3", 0.891], ["N", "1b", 0, 0, 0.5], ["N", "2d", "1/3", "2/3", 0.6013]], "relaxed_in": "r²SCAN", "starting_structure": "a calculated one from the Open Quantum Materials Database"}, "values": {"unscreened_plasma_energy_of_free_electrons_eV": 2.85, "least_unscreened_plasma_energy_over_polarisations_eV": 1.98, "polarisation_of_plasmon_and_onset": "across c", "lowest_plasmon_eV": 16.88, "interband_onset_eV": null, "reflectance_percent": {"450 nm": 49, "550 nm": 55, "633 nm": 56, "650 nm": 56}, "permittivity_at_633_nm": {"ε1": 0.59, "ε2": 23}, "interband_ε2": {"0.5 eV": 50, "0.75 eV": 41, "1 eV": 38, "1.25 eV": 26, "1.5 eV": 23, "2 eV": 22, "3 eV": 12, "5 eV": 7.2}, "colour_CIELAB": {"L*": 79, "a*": -1, "b*": 5, "C*": 5}, "sunlight_absorbed_by_an_opaque_piece_percent": 44, "daylight_through_a_10_nm_film_percent": 23, "width_of_hyperbolic_range_eV": 0.0, "absorption_of_a_small_sphere_in_water_um2_per_um3": {"400 to 700 nm": 17, "700 to 1350 nm": 5.2}, "mean_interband_ε2_from_800_to_2500_nm": 34}, "ground_state": {"method": "r²SCAN", "program": "dft", "energy_above_hull_meV_per_atom": 44, "magnetic_order": "none"}, "notes_on_the_results": {"notes": ["The free electrons' plasma energy is 2.85 eV (3.2 across c and 2.0 along c). The plasmon is given for light polarised across c, where the crystal conducts best. That polarisation's ε₁ first rises through zero at 1.33 eV, but with an ε₂ of 24 that is too damped to count as a plasmon. The lowest zero that is sharp, or has little loss, is the plasmon at 16.88 eV.", "For light polarised across c, the ε₂ of the transitions between bands is already over 1 at 0.3 eV, the lowest energy that is looked at, so no onset is given. A clear window, in which it stays under 1 just above the plasmon, is looked for only where the plasmon lies under 5 eV.", "At 633 nm, by axis, ε is −3.1 + 23i across c and 8.1 + 21i along c. Depending on the polarisation, it reflects 59% across c and 50% along c, a contrast of 9 points.", "The absorption of a small sphere of it in water has no strong, clear peak between 0.5 and 5 eV, but rises to 52 μm² per μm³ by 5 eV. The sphere's plasmon needs ε₁ near −3.5 and a small ε₂.", "From 0.53 eV to 1.32 eV, ε₁ is negative for one polarisation and positive for another, and that is the widest of several such stretches. But to count as hyperbolic it has to be larger in size than ε₂ in both, and no such range is 0.05 eV wide. Within that stretch it comes nearest at 0.59 eV, where ε is −11 + 51i across c and 7.2 + 34i along c."]}, "run_times": {"this_property": ["r²SCAN single point with independent-particle optics (16 atoms, 338 k-points, 244 bands, k·p interpolation between the k-points): 4.2 min on 4 vCPUs (Intel Xeon)."]}}